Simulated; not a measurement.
{"formula": "Mo2CrGe", "space_group": "P4_2/mmc", "property": "plasma frequency and Fermi velocity", "method": {"name": "r²SCAN", "program": "The DFT code and BoltzTraP2 26.3.1", "known_error": "In our tests on 28 metals, its plasma frequencies missed the measured ones by 13% in the median and were mostly too high, most of all in the magnets Fe and FeSn, at 1.7 and 2.6 times the measured."}, "notes": ["BoltzTraP2 interpolated the bands from 180 irreducible k-points. The sums over the Fermi surface are at 300 K, without spin–orbit coupling. The plasma frequency is Drude's, unscreened. All electrons are taken to have one mean free path λ, which isn't calculated. Correlations that make electrons heavier are left out.", "These are the figures of the magnetic order that is given, and can change much with that order.", "The remaining notes are on the crystal's structure and ground state.", "r²SCAN puts the magnetic metals Cr, Fe and Co too low in energy beside many of their compounds, so one that has been made can seem unstable, most of all where that element is among its competing phases.", "r²SCAN can give a metal moments that are too large, or that the real one lacks, and can choose the wrong order."], "values": {"plasma_frequency_eV": 4.33, "rms_fermi_velocity_1e5_m_per_s": 4.47, "resistivity_times_mean_free_path_1e-16_ohm_m2": 12.0, "lowest_plasma_frequency_eV": 4.31, "highest_plasma_frequency_eV": 4.37, "resistivity_times_mean_free_path_along_best_axis_1e-16_ohm_m2": 11.7, "resistivity_times_mean_free_path_along_worst_axis_1e-16_ohm_m2": 12.1}, "structure": {"cell": {"a": 4.922, "c": 4.792}, "sites": [["Mo", "4j", 0.253, 0, 0], ["Cr", "2f", 0.5, 0.5, 0.25], ["Ge", "2c", 0, 0.5, 0]], "relaxed_in": "r²SCAN", "starting_structure": "a calculated one from the Open Quantum Materials Database"}, "ground_state": {"method": "r²SCAN", "program": "dft", "energy_above_hull_meV_per_atom": 48, "magnetic_order": "antiferromagnetic"}, "notes_on_the_results": {"notes": ["The plasma frequency is 4.31 eV in the ab plane and 4.37 along c, with a root mean square of 4.33. On their own k-mesh, these sums have 0.52 states per eV and atom at the Fermi level.", "The resistivity times λ is 12.1 × 10⁻¹⁶ Ω m² in the ab plane and 11.7 along c, with a harmonic mean of 12.0."]}, "run_times": {"this_property": ["r²SCAN single point with band energies, 3 runs (8 atoms, 768 k-points, spin-polarised): from 15 s (bands at 75 k-points) to 31 s (bands at 320 k-points) on 16 vCPUs (AMD EPYC), summing to 73 s.", "BoltzTraP2, band interpolation and Boltzmann transport, 2 runs (8 atoms, 12 bands): 6 s (75 irreducible k-points) and 6 s (180 irreducible k-points) on 4 vCPUs (AMD EPYC).", "Together these used 20 vCPU-minutes."]}}